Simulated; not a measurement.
{"formula": "NaVO3", "space_group": "C2/c", "property": "cell", "units": {"volume": "Å³ per atom", "a": "Å", "b": "Å", "c": "Å", "β": "degrees"}, "notes": ["A calculated cell leaves out zero-point and thermal expansion, unless its method names them.", "The starting structure is a measured one from the Crystallography Open Database, with 20 atoms in the primitive cell.", "It was published in Cc, but has C2/c within 0.1 Å.", "The ground states with a U are in PBE+U (U = 2.4 eV on V).", "A method without structure_from relaxed the crystal itself. Its time sums all of its runs on this crystal, with any search of magnetic orders. A method with structure_from starts from that ground state, whose runs its time leaves out, and so does one with relaxed_again_from, which then relaxes the crystal by its own method. Runs on elements and free atoms, which many crystals share, are mostly left out too. Machines differ, so like runs' times can differ severalfold. K-points are counted before symmetry."], "calculated": {"learned potentials": [{"method": "PET-OMATPES (a learned potential that was trained on r²SCAN), at its own relaxed structure and not DFT's", "program": "UPET 0.3.1; MACE 0.3.16; ASE 3.30", "calculation": "a look by learned potentials", "values": {"volume": 13.72}, "vCPU_hours": 1.4, "longest_run": "The learned potentials MACE-MPA-0, PET-MAD, PET-OMat and PET-OMATPES, relaxation in each (104 atoms): 3.6 min on 4 vCPUs (AMD EPYC)"}], "the local density approximation": [{"method": "LDA", "program": "our DFT code", "values": {"volume": 13.05}, "vCPU_hours": 0.13, "longest_run": "Our DFT code, LDA relaxation (20 atoms, 36 k-points, 9 steps): 24 s on 4 vCPUs (AMD EPYC)"}], "GGAs": [{"method": "AM05", "program": "VASP 6.6.1", "values": {"volume": 14.65}}, {"method": "BLYP", "program": "our DFT code", "values": {"volume": 15.34}, "vCPU_hours": 0.14, "longest_run": "Our DFT code, BLYP relaxation (20 atoms, 36 k-points, 8 steps): 24 s on 4 vCPUs (AMD EPYC)"}, {"method": "PBE", "program": "VASP 6.6.1", "values": {"volume": 14.87}}, {"method": "PBE", "program": "our DFT code", "values": {"volume": 14.86}, "vCPU_hours": 0.18, "longest_run": "Our DFT code, PBE relaxation (20 atoms, 36 k-points, 7 steps): 23 s on 4 vCPUs (AMD EPYC)"}, {"method": "PBEsol", "program": "our DFT code", "values": {"volume": 14.09}, "vCPU_hours": 0.24, "longest_run": "Our DFT code, PBEsol single point with band energies (20 atoms, 36 k-points, bands at 88 k-points): 27 s on 16 vCPUs (Intel Xeon)"}, {"method": "PBEsol", "program": "VASP 6.6.1", "values": {"volume": 14.12}}, {"method": "revPBE", "program": "our DFT code", "values": {"volume": 15.79}, "vCPU_hours": 0.2, "longest_run": "Our DFT code, revPBE relaxation (20 atoms, 36 k-points, 8 steps): 25 s on 4 vCPUs (AMD EPYC)"}, {"method": "RPBE", "program": "our DFT code", "values": {"volume": 15.93}, "vCPU_hours": 0.24, "longest_run": "Our DFT code, RPBE relaxation (20 atoms, 36 k-points, 8 steps): 26 s on 4 vCPUs (AMD EPYC)"}], "GGAs with dispersion forces": [{"method": "BEEF-vdW", "program": "VASP 6.6.1", "values": {"volume": 14.97}}, {"method": "optB86b-vdW", "program": "VASP 6.6.1", "values": {"volume": 13.96}}, {"method": "optB88-vdW", "program": "VASP 6.6.1", "values": {"volume": 13.98}}, {"method": "PBE+D3", "program": "our DFT code", "values": {"volume": 13.94}, "vCPU_hours": 0.14, "longest_run": "Our DFT code, PBE+D3 relaxation (20 atoms, 36 k-points, 8 steps): 19 s on 4 vCPUs (AMD EPYC)"}, {"method": "rev-vdW-DF2", "program": "VASP 6.6.1", "values": {"volume": 14.1}}, {"method": "revPBE+D3", "program": "our DFT code", "values": {"volume": 13.85}, "vCPU_hours": 0.14, "longest_run": "Our DFT code, revPBE+D3 relaxation (20 atoms, 36 k-points, 9 steps): 27 s on 4 vCPUs (AMD EPYC)"}, {"method": "rVV10", "program": "VASP 6.6.1", "values": {"volume": 14.04}}, {"method": "vdW-DF-cx", "program": "VASP 6.6.1", "values": {"volume": 14.16}}, {"method": "vdW-DF2", "program": "VASP 6.6.1", "values": {"volume": 14.74}}, {"method": "vdW-DF3-opt2", "program": "VASP 6.6.1", "values": {"volume": 13.93}}], "meta-GGAs": [{"method": "LAK", "program": "VASP 6.6.1", "values": {"volume": 13.67}}, {"method": "MS2", "program": "VASP 6.6.1", "values": {"volume": 13.96}}, {"method": "revTPSS", "program": "VASP 6.6.1", "values": {"volume": 14.5}}, {"method": "r²SCAN", "program": "our DFT code", "values": {"volume": 13.84}, "vCPU_hours": 0.2, "longest_run": "Our DFT code, r²SCAN relaxation (20 atoms, 36 k-points, 9 steps): 34 s on 4 vCPUs (Intel Xeon 6975P-C)"}, {"method": "r²SCAN", "program": "VASP 6.6.1", "values": {"volume": 13.76}}, {"method": "r²SCAN", "program": "ABINIT 10.8.3", "values": {"volume": 14.0}}, {"method": "r²SCAN+D3", "program": "our DFT code", "values": {"volume": 13.46}, "vCPU_hours": 0.3, "longest_run": "Our DFT code, r²SCAN+D3 single point (20 atoms, 36 k-points, spin-polarised): 19 s on 4 vCPUs (AMD EPYC)"}, {"method": "r²SCAN+D4", "program": "our DFT code", "values": {"volume": 13.62}, "vCPU_hours": 0.29, "longest_run": "Our DFT code, r²SCAN+D4 single point (20 atoms, 36 k-points, spin-polarised): 19 s on 4 vCPUs (AMD EPYC)"}, {"method": "r²SCAN+rVV10", "program": "our DFT code", "values": {"volume": 13.43}, "vCPU_hours": 0.22, "longest_run": "Our DFT code, r²SCAN+rVV10 single point (20 atoms, 36 k-points, spin-polarised): 35 s on 4 vCPUs (Intel Xeon)"}, {"method": "SCAN", "program": "VASP 6.6.1", "values": {"volume": 13.59, "a": 10.566, "b": 9.329, "c": 5.857, "β": 109.74}}], "functionals with a Hubbard U": [{"method": "PBE+U", "program": "our DFT code", "values": {"volume": 14.88}, "vCPU_hours": 0.21, "longest_run": "Our DFT code, PBE+U relaxation (20 atoms, 36 k-points, 8 steps): 26 s on 4 vCPUs (AMD EPYC)"}], "hybrid functionals": [{"method": "B3LYP", "program": "our DFT code", "values": {"volume": 14.66}, "vCPU_hours": 0.56, "longest_run": "Our DFT code, r²SCAN relaxation (20 atoms, 36 k-points, 9 steps): 34 s on 4 vCPUs (Intel Xeon 6975P-C)"}, {"method": "HSE06", "program": "our DFT code", "values": {"volume": 14.29}, "vCPU_hours": 0.59, "longest_run": "Our DFT code, HSE06 relaxation (20 atoms, 12 k-points, 6 steps): 65 s on 16 vCPUs (Intel Xeon)"}, {"method": "HSE06+D3", "program": "our DFT code", "values": {"volume": 13.35}, "vCPU_hours": 0.71, "longest_run": "Our DFT code, HSE06+D3 relaxation (20 atoms, 12 k-points, 5 steps): 61 s on 16 vCPUs (Intel Xeon)"}, {"method": "HSEsol", "program": "our DFT code", "values": {"volume": 13.76}, "vCPU_hours": 1.0, "longest_run": "Our DFT code, HSEsol relaxation (20 atoms, 12 k-points, 6 steps): 1.8 min on 16 vCPUs (AMD EPYC)"}, {"method": "PBE0", "program": "our DFT code", "values": {"volume": 14.26}, "vCPU_hours": 0.69, "longest_run": "Our DFT code, PBE0 relaxation (20 atoms, 12 k-points, 6 steps): 86 s on 16 vCPUs (Intel Xeon)"}, {"method": "r²SCAN0", "program": "our DFT code", "values": {"volume": 13.64}, "vCPU_hours": 0.49, "longest_run": "Our DFT code, r²SCAN0 relaxation (20 atoms, 12 k-points, 7 steps): 38 s on 16 vCPUs (AMD EPYC)"}, {"method": "r²SCANh", "program": "our DFT code", "values": {"volume": 13.77}, "vCPU_hours": 0.47, "longest_run": "Our DFT code, r²SCAN relaxation (20 atoms, 36 k-points, 9 steps): 34 s on 4 vCPUs (Intel Xeon 6975P-C)"}]}, "without_a_value": [{"methods": ["r²SCAN-L in VASP"], "why": "Our set-up doesn't run it."}, {"methods": ["OFR2 in VASP"], "why": "Our set-up doesn't run it."}]}